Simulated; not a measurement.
{"formula": "LiBaScF6", "space_group": "P-31c", "property": "band gap", "method": {"name": "HSE06, without phonons or spin–orbit coupling, but for the values that name the coupling", "program": "dft"}, "structure": {"cell": {"a": 5.343, "c": 11.206}, "sites": [["Li", "2c", "1/3", "2/3", 0.25], ["Ba", "2b", 0, 0, 0], ["Sc", "2d", "2/3", "1/3", 0.25], ["F", "12i", 0.0032, 0.3801, 0.648]], "relaxed_in": "r²SCAN", "starting_structure": "a calculated one from the Alexandria database"}, "values": {"band_gap_eV": 9.45, "gap_type": "direct", "valence_top_at": "Γ", "conduction_bottom_at": "Γ", "least_direct_gap_eV": 9.45, "band_gap_with_spin_orbit_eV": 9.43}, "ground_state": {"method": "r²SCAN", "program": "dft", "energy_above_hull_meV_per_atom": 39, "band_gap_eV": 7.92, "magnetic_order": "none"}, "notes_on_the_results": {"notes": ["The gap with spin–orbit coupling is HSE06's, less the 0.02 eV that the coupling takes from the gap in r²SCAN on this structure."], "on_the_method": {"known_error": "In our tests on 19 halides to which it gave over 6 eV, HSE06 was 2 eV narrower than the measured gap on average."}}, "run_times": {"this_property": ["HSE06 single point with band energies (18 atoms, 32 k-points, bands at 3 k-points): 46 s on 16 vCPUs (Intel Xeon).", "r²SCAN+SOC single point with band energies (18 atoms, 48 k-points, with a search for the band edges over many further k-points): 18 s on 16 vCPUs (Intel Xeon).", "Together these used 17 vCPU-minutes.", "Of these, the runs added for a study of the band edges with spin–orbit coupling (methods run: r²SCAN+SOC) used 4.8 vCPU-minutes.", "A calculation may also rest on runs that weren't added for it."]}}